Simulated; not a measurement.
{"formula": "BaAg4In6", "space_group": "P-6m2", "property": "electric field gradients and quadrupole couplings", "method": {"name": "r²SCAN", "program": "dft", "known_error": "In our tests on 74 crystals, 83 quadrupole couplings of various elements lay typically 10% from the measured ones, and within 25% four times in five, though small ones can be far off."}, "notes": ["The gradients are for atoms at rest. Vzz is the tensor's principal value of largest size. A coupling is the size of eQVzz/h, for the isotope's tabulated quadrupole moment Q (Stone, IAEA, INDC(NDS)-0833, 2021). A site's number counts its element's sites in the structure's order.", "Spin–orbit coupling is left out, which can move the gradients at and beside In. In our tests it moved some heavy elements' by next to nothing, and Bi's in Bi₂Se₃ by over half."], "caution": "Some of these results are doubtful; see the notes after them.", "structure": {"cell": {"a": 8.06, "c": 4.681}, "sites": [["Ba", "1a", 0, 0, 0], ["Ag", "1c", "1/3", "2/3", 0], ["Ag", "3k", 0.7899, 0.2101, 0.5], ["In", "3j", 0.5362, 0.4638, 0], ["In", "3k", 0.2006, 0.7994, 0.5]], "relaxed_in": "r²SCAN", "starting_structure": "a calculated one from the Alexandria database"}, "values": {"sites": {"Ba": {"Vzz_1e21_V_per_m2": -2.87, "asymmetry": 0.0, "isotope": "137Ba", "quadrupole_coupling_size_MHz": 16.4, "highest_NQR_line_MHz": 8.19}, "Ag1": {"Vzz_1e21_V_per_m2": -1.46, "asymmetry": 0.0}, "Ag2": {"Vzz_1e21_V_per_m2": null}, "In1": {"Vzz_1e21_V_per_m2": 1.52, "asymmetry": 0.67, "Vzz_axis": "at right angles to c", "isotope": "115In", "quadrupole_coupling_size_MHz": 28.4, "highest_NQR_line_MHz": 4.56}, "In2": {"Vzz_1e21_V_per_m2": -4.13, "asymmetry": 0.87, "Vzz_axis": "at right angles to c", "isotope": "115In", "quadrupole_coupling_size_MHz": 77.2, "highest_NQR_line_MHz": 12.0}}}, "ground_state": {"method": "r²SCAN", "program": "dft", "energy_above_hull_meV_per_atom": 21, "magnetic_order": "none"}, "notes_on_the_results": {"notes": ["In 10²¹ V/m², Vzz comes out as −0.44 (asymmetry 0.37) at Ag2. That isn't given as a value, since it changes much with the k-points.", "At In1, a coarser mesh of k-points changes the gradient by 9%.", "At In2, a coarser mesh of k-points changes the gradient by 7%.", "By Löwdin's projections, In1's p orbital along the axis of Vzz holds 0.72 electrons, and the two across it 0.74 each on average; In2's p orbital along the axis of Vzz holds 0.73 electrons, and the two across it 0.67 each on average. These counts move charge from anions to cations, so they compare only between sites with like neighbours, and to about 0.03 electron. In our tests an imbalance of under 0.2 electron followed the gradient poorly.", "At Ba and Ag1, a coarser mesh of k-points may change the gradient by up to a quarter, or by 0.04 × 10²¹ V/m² where it is small.", "Where the asymmetry is near 1, Vzz's sign and axis say little."]}, "run_times": {"this_property": ["r²SCAN single point with electric field gradients (11 atoms, 896 k-points): 22 s on 16 vCPUs (AMD EPYC).", "r²SCAN single point with electric field gradients (11 atoms, 396 k-points): 35 s on 4 vCPUs (AMD EPYC).", "r²SCAN single point (11 atoms, 396 k-points): 47 s on 4 vCPUs (AMD EPYC).", "Together these used 11 vCPU-minutes."]}}